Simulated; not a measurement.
{"formula": "BaYZn3GaO7", "space_group": "P6_3mc", "property": "surface energy and band edges", "of": {"face": "(1 0 -1 2)", "terminations": ["Ba, with O at 0.31 Å and 2 O at 0.49 Å beneath it as cut", "O, with Y at 0.29 Å and O at 0.68 Å beneath it as cut"]}, "method": {"name": "r²SCAN on a slab", "program": "dft"}, "notes": ["The cut isn't flat, but goes round some atoms.", "The cut breaks 8.4 Ba–O (2.82 to 3.18 Å), 6.3 Zn–O (1.99 to 2.00 Å) and 5.2 Y–O (2.23 to 2.30 Å) bonds per nm², besides 6.3 Ba–O (3.51 Å) contacts, for the two new faces together.", "The slab's two sides differ, so its energy and stress are their means, and any pair of numbers is in the order of the terminations.", "The slab is bare and stoichiometric. A learned potential (PET-OMat) chose its cut.", "The remaining notes are on the crystal's structure and ground state.", "The gap in r²SCAN is typically 20 to 30% too narrow, by our tests."], "caution": "Some of these results are doubtful; see the notes after them.", "values": {"mean_surface_energy_J_per_m2": null, "ionisation_energy_eV": null, "electron_affinity_eV": null}, "structure": {"cell": {"a": 6.336, "c": 10.304}, "sites": [["Ba", "2b", "1/3", "2/3", 0], ["Y", "2b", "1/3", "2/3", 0.3488], ["Zn", "6c", 0.1708, 0.8292, 0.6643], ["Ga", "2a", 0, 0, 0.4137], ["O", "2a", 0, 0, 0.2326], ["O", "6c", 0.1588, 0.8412, 0.4719], ["O", "6c", 0.4929, 0.5071, 0.2144]], "relaxed_in": "r²SCAN", "starting_structure": "a calculated one from the Materials Project", "slab": {"atoms": 130, "thickness_A": 18.8, "surface_cell": {"a": 6.34, "b": 15.05, "gamma": 90.0}}}, "ground_state": {"method": "r²SCAN", "program": "dft", "energy_above_hull_meV_per_atom": 0, "magnetic_order": "none"}, "notes_on_the_results": {"notes": ["As cut, the slab has an electric field inside, from a polar cut or from charge that passes between its sides, and it wasn't relaxed. Another termination of this face needn't have one. Such a field tilts a slab's levels, and makes its energy depend on its thickness. So its figures are unreliable, and none is given as a value."], "on_the_method": {"known_error": "None applies, since it gives no value."}}, "run_times": {"this_property": ["The learned potential PET-OMat, first guess at the structure, which DFT may not use (26 atoms): 9 s on 4 vCPUs (Intel Xeon).", "The learned potential PET-OMat, screening and relaxations of candidate slabs, 6 runs: from 3.7 min (at most 128 atoms, 1 face) to 14 min (at most 128 atoms, 9 faces) on 16 vCPUs (AMD EPYC), summing to 41 min.", "r²SCAN single point, 18 runs: from 23 s (52 atoms, 8 k-points, cell with vacuum) to 15 min (130 atoms, 45 k-points, cell with vacuum) on 16 vCPUs (AMD EPYC), summing to 58 min.", "r²SCAN single point, 6 runs: from 13 s (26 atoms, 48 k-points) to 52 s (26 atoms, 56 k-points) on 4 vCPUs (AMD EPYC), summing to 3.3 min.", "r²SCAN relaxation in a fixed cell, 4 runs (cell with vacuum): from 21 s (52 atoms, 6 k-points, 6 steps) to 2.6 min (156 atoms, 4 k-points, 9 steps) on 16 vCPUs (AMD EPYC), summing to 4.9 min.", "r²SCAN single point with band energies, 2 runs (cell with vacuum): 83 s (78 atoms, 8 k-points, bands at 14 k-points) and 3.7 min (156 atoms, 4 k-points, bands at 12 k-points) on 16 vCPUs (AMD EPYC).", "r²SCAN single point with band energies, 2 runs (26 atoms, bands at 1 k-point): 16 s (32 k-points) and 18 s (48 k-points) on 4 vCPUs (AMD EPYC).", "HSE06 single point (26 atoms, 48 k-points): 39 s on 16 vCPUs (AMD EPYC).", "HSE06 single point, 2 runs (4 k-points, cell with vacuum): 56 s (52 atoms) and 4.8 min (104 atoms) on 16 vCPUs (AMD EPYC).", "Together these used 31 vCPU-hours.", "These runs were for 7 cuts of its faces together."]}}